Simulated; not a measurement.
{"formula": "RbMnAlTe3", "space_group": "Cmcm", "property": "effective masses", "method": {"name": "r²SCAN+rVV10 without spin–orbit coupling or phonons, as the bare bands' conductivity masses, averaged over each edge's carriers at 300 K", "program": "The DFT code and BoltzTraP2 26.3.1", "known_error": "We have no test on magnets, whose masses depend strongly on the functional."}, "notes": ["A carrier's mass is the harmonic mean over directions.", "The distance to the next band is the least at one k-point, among the states within 0.1 eV of the edge.", "Spin–orbit coupling on its heavy atoms can change the masses markedly.", "The moments are held in their order, which a real crystal may have lost at 300 K. Another order, even of nearly the same energy, can halve or double a heavy mass.", "Values are capped at 50 mₑ. A heavier mass is only rough, and the interpolation's noise can make it far too light.", "Coordinates of k are in the reciprocal axes of the conventional cell.", "The remaining notes are on the crystal's structure and ground state.", "Without a U, the gap in r²SCAN+rVV10 of a compound with moments on an open d shell can be several times too narrow.", "r²SCAN+rVV10 can choose the wrong magnetic order, or give one to a crystal that really has none."], "structure": {"cell": {"a": 4.206, "b": 16.193, "c": 11.448}, "sites": [["Rb", "4c", 0, 0.2506, 0.25], ["Mn", "4a", 0, 0, 0], ["Al", "4c", 0, 0.5378, 0.25], ["Te", "4c", 0, 0.9356, 0.25], ["Te", "8f", 0, 0.3807, 0.5565]], "relaxed_in": "r²SCAN+rVV10", "starting_structure": "a calculated one from the Open Quantum Materials Database"}, "values": {"electron_mass_mₑ": 0.37, "electron_masses_by_direction_mₑ": {"along a": 0.15, "along c": 1.1, "along b": 1.7}, "electron_density_of_states_mass_mₑ": 0.61, "effective_density_of_conduction_states_at_300_K_per_cm3": 1.2e+19, "conduction_bottom_at": "zone-boundary point k = (0, 1, 0)", "distance_to_the_next_conduction_band_of_its_spin_eV": 0.34, "hole_mass_mₑ": 0.64, "hole_masses_by_direction_mₑ": {"along a": 0.22, "along b": 5.5, "along c": "over 50"}, "hole_density_of_states_mass_mₑ": 2.1, "effective_density_of_valence_states_at_300_K_per_cm3": 7.8e+19, "valence_top_at": "zone-boundary point k = (0, 1, 0)", "distance_to_the_next_valence_band_of_its_spin_eV": 0.69}, "ground_state": {"method": "r²SCAN+rVV10", "program": "dft", "energy_above_hull_meV_per_atom": 43, "magnetic_order": "antiferromagnetic"}, "notes_on_the_results": {"notes": ["Holes, whose edge lies at the zone-boundary point k = (0, 1, 0): 0.22 mₑ along a, 5.52 along b and 240 along c, with a harmonic mean of 0.64. Their density-of-states mass, with all bands and valleys, is 2.12 mₑ. At the edge's own wavevector, the next band of its spin lies 0.87 eV lower. Among the states within 0.1 eV of the edge, that vertical distance falls to about 0.69 eV."]}, "run_times": {"this_property": ["r²SCAN+rVV10 single point with band energies, 6 runs (12 atoms, 120 k-points, spin-polarised): from 23 s (bands at 43 k-points) to 67 s (bands at 320 k-points) on 16 vCPUs (Intel Xeon), summing to 4.9 min.", "BoltzTraP2, band interpolation and Boltzmann transport (12 atoms, 6 bands, 679 irreducible k-points): 22 s on 4 vCPUs (AMD EPYC).", "Together these used 80 vCPU-minutes."]}}